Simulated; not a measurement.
{"film": "amorphous In–Zn oxide (In:Zn = 1:5)", "defect": "one H in an oxygen vacancy", "method": "Plane-wave PAW DFT in VASP 6.6.1, with the potentials In_d, Ga_d_GW, Zn, O and H, at 450 eV, in a periodic amorphous cell of about 72 metal atoms, made self-consistent at the one k-point (¼, ¼, ¼). Each run begins with a rough one in PBEsol, which in a charged cell gives a BRMIX warning, as it starts from neutral atoms. Every run is a single point at a structure that r²SCAN relaxed in our DFT code, in a cell that a learned potential had quenched. A defect's structure is a minimum from a search about one site. It needn't be the lowest there, nor its charge the stable one. The cell has one defect for about 100 O, and a uniform background cancels any charge. Its O are matched to the perfect film's by the least movement, which also names any vacant site, and a distance from the defect is from the nearest of that site and its H. r²SCAN and LAK are meta-GGAs, and HSE06 is a screened hybrid. A quadrupole coupling, as NMR sees it, is C_Q = eQV_zz/h, where V_zz is the largest principal value in size of the electric field gradient at the nucleus, with the atoms at rest and no spin. η is that tensor's asymmetry, from 0 to 1, and near 1 the sign of C_Q means little. Q is 2.85783 for ²H, −25.58 for ¹⁷O, 772 for ¹¹⁵In, 107 for ⁷¹Ga and 122 for ⁶⁷Zn, in mb (Pyykkö, Mol. Phys. 116, 1328, 2018), the last good to 8%. The cores are frozen, so their polarisation is left out. The atoms described are any H, any hydroxyl's O, the nearest metal to any H on metal and, where electrons are trapped, the nearby metal or pair of metals whose spheres gain most s electrons in r²SCAN. Beside an H, those must also match the metals that hold the electrons in our DFT code. If that leaves no O or no metal, the most changed one is added, which is that within 4 Å whose 1s level the defect moves most, up or down. In, Ga and Zn count as bonded to O within 2.65, 2.35 and 2.5 Å, and to H within 2.45, 2.2 and 2.25, and H to O within 1.3.", "film's_making": "The film is modelled by 6 cubic, periodic and stoichiometric cells of 150 atoms, with no surface and no hydrogen of their own. A learned potential cooled each from a melt, at 30 K/ps from 1,900 to 700 K, at no pressure. Most compositions were cooled more slowly, but those like this one then tend to crystallise. 2 more of this film's cells were dropped for beginning to crystallise. r²SCAN relaxed the cells to zero pressure, though a cube keeps a shear stress of about 1 GPa, and aged them: it put a vacancy (neutral, and +2) or a proton at each O, or a hydride beside each metal atom, relaxed, undid that and relaxed again, and kept any form that was over 0.04 eV lower with no O–O or metal–metal bond. A wider search can still find lower ones. A sputtered or ALD film isn't made so, and its structure may differ.", "known_errors": "Against PySCF's r²SCAN with all electrons in 11 small molecules, the gradients at In, Ga and Zn were on average 10 to 12% too small with the usual potentials, and 2 to 4% with semicore ones, which free the next s and p shells. With either they were about 4% too small at O, and 3% too large at H. In four cells of amorphous InGaZnO₄, semicore potentials raised In's by 10%, Ga's by 9% and Zn's by 4%. No value here is corrected for that. In five defects' cells with the usual potentials, a cutoff of 600 eV or four k-points moved an element's in r²SCAN by under 1% on average. No larger cell was tried, and no second code has repeated a film.", "lab_check": "Against seven measured couplings of Zn, Ga and O in crystalline oxides and hydroxides, r²SCAN's median miss was 20%, which misses our bar of 15%, LAK's 20% and HSE06's 18%. r²SCAN's were 20 to 26% too small at three Ga, 43% at the one Zn, and up to 17% too large at three O. With semicore potentials, which we tried afterwards, its median miss was 18%. We found none at In or H, or in a film.", "series": "Quadrupole couplings: single H atoms in oxygen vacancies in amorphous In–Zn oxide (In:Zn = 1:5)", "cell": {"name": "cell 5, site 98", "atoms_with_no_defect": "In12 Zn60 O78", "side_Å": 12.18, "film's_density_g/cm³": 5.92}, "charge": "−1", "hydrogen_is": "H on metal", "metals_about_the_vacant_site_in_the_perfect_film": "Zn4", "atoms_within_4_Å_of_the_defect_or_described_below,_by_their_numbers_in_this_cell,_xyz_in_Å": "the vacant site: 0.90 0.40 -0.80; H 149: 0.00 0.00 0.00; Zn 47: 0.25 1.64 0.21; Zn 69: 0.36 -1.62 -0.37; Zn 52: 2.70 0.66 -1.06; Zn 61: 0.66 1.46 -2.32; O 144: 2.55 -1.47 -0.60; O 139: -1.67 -1.93 -0.45; O 129: -1.52 1.76 1.17; Zn 28: -2.08 -0.34 -1.58; O 73: 0.62 -2.34 1.49; O 100: -0.13 3.02 -1.30; O 83: -0.97 0.54 -3.04; O 135: 0.49 -2.06 -2.60; O 89: 1.52 2.49 1.50; Zn 71: -1.74 0.55 2.64; O 79: 3.36 -0.01 -2.92; Zn 31: 0.95 -1.09 3.03; Zn 59: -2.43 -2.12 1.37; In 4: 2.58 -2.07 -2.73; O 113: 0.01 0.51 3.54; O 124: 4.27 1.32 0.00; O 143: -3.04 1.48 -1.26; O 130: 2.69 -0.74 2.30; Zn 67: -0.31 -1.08 -4.07; Zn 56: 2.64 -2.42 1.28; O 91: 1.34 2.47 -3.99; Zn 20: 3.49 2.28 1.49; Zn 49: -1.94 2.83 -2.13", "about_this_form": ["In r²SCAN this form's highest filled level lies over the conduction edge or within 0.3 eV of it, so in a larger cell the band may take its electrons.", "Its H is bonded as at charge +1, and metals nearby trap the two further electrons. Except in Ga-rich films with no In, such forms nearly always lie over their site's form at +1 in HSE06, even with the Fermi level at the conduction edge."], "nuclei": [{"nucleus": "²H of atom 149", "is": "an H on metal", "neighbours_(and_how_many_O_each_metal_has)": "Zn at 1.67 Å (3 O), Zn at 1.70 Å (4 O); nearest O at 2.59 and 2.60 Å", "C_Q_MHz": {"r²SCAN": 0.082, "LAK": 0.084, "HSE06": 0.085}, "η": {"r²SCAN": 0.05, "LAK": 0.05, "HSE06": 0.05}}, {"nucleus": "¹⁷O of atom 129", "is": "the most changed O within 4 Å", "neighbours_(and_how_many_O_each_metal_has)": "Zn at 1.91 Å (4 O), Zn at 1.96 Å (4 O), Zn at 2.02 Å (4 O), Zn at 2.02 Å (3 O)", "from_the_defect_Å": 2.6, "in_the_perfect_film": "Zn at 1.93 Å (4 O), Zn at 1.95 Å (4 O), Zn at 2.00 Å (4 O), Zn at 2.04 Å (4 O)", "moved_from_there_Å": 0.05, "in_the_perfect_film_in_r²SCAN": {"C_Q_MHz": -2.57, "η": 0.95}, "C_Q_MHz": {"r²SCAN": 2.41, "LAK": -2.38, "HSE06": -2.45}, "η": {"r²SCAN": 0.99, "LAK": 0.98, "HSE06": 0.99}}, {"nucleus": "⁶⁷Zn of atom 47", "is": "the nearest metal to an H on metal", "neighbours": "O at 2.00, 2.02 and 2.08 Å; H at 1.67 Å; nearest metal Zn at 2.58 Å", "from_the_defect_Å": 1.67, "in_the_perfect_film": "O at 1.94, 1.95, 1.97 and 2.07 Å; nearest metal Zn at 2.76 Å", "moved_from_there_Å": 0.24, "in_the_perfect_film_in_r²SCAN": {"C_Q_MHz": 14.7, "η": 0.69}, "C_Q_MHz": {"r²SCAN": -9.3, "LAK": -9.4, "HSE06": -9.3}, "η": {"r²SCAN": 0.4, "LAK": 0.47, "HSE06": 0.53}}, {"nucleus": "⁶⁷Zn of atom 61", "is": "a metal with a share of the trapped electrons", "neighbours": "O at 2.00, 2.03 and 2.06 Å; nearest metal Zn at 2.53 Å", "from_the_defect_Å": 1.88, "in_the_perfect_film": "O at 1.92, 1.96, 1.99 and 2.04 Å; nearest metal Zn at 2.76 Å", "moved_from_there_Å": 0.29, "s_electrons_gained_in_r²SCAN": 0.08, "in_the_perfect_film_in_r²SCAN": {"C_Q_MHz": 23.1, "η": 0.14}, "C_Q_MHz": {"r²SCAN": -11.5, "LAK": -12.8, "HSE06": -12.9}, "η": {"r²SCAN": 0.23, "LAK": 0.22, "HSE06": 0.27}}, {"nucleus": "⁶⁷Zn of atom 52", "is": "a metal with a share of the trapped electrons", "neighbours": "O at 2.00, 2.08 and 2.18 Å; nearest metal Zn at 2.53 Å", "from_the_defect_Å": 1.83, "in_the_perfect_film": "O at 1.92, 1.96, 2.02 and 2.11 Å; nearest metal Zn at 3.01 Å", "moved_from_there_Å": 0.54, "s_electrons_gained_in_r²SCAN": 0.08, "in_the_perfect_film_in_r²SCAN": {"C_Q_MHz": -23.5, "η": 0.54}, "C_Q_MHz": {"r²SCAN": -14.6, "LAK": -15.8, "HSE06": -16.0}, "η": {"r²SCAN": 0.9, "LAK": 0.9, "HSE06": 0.9}}], "other_atoms_within_4_Å": {"columns": "the atom (and its neighbours), its distance from the defect in Å, C_Q in MHz in the perfect film in r²SCAN, the same here in r²SCAN, LAK and HSE06, and η here in r²SCAN", "rows": ["Zn 69 (4 O and 1 H, was 5 O) 1.70 17.9 9.4 9.2 9.0 0.69", "O 144 (InZn4) 2.50 -1.55 -1.85 -1.79 -1.87 0.64", "O 139 (Zn4) 2.59 -2.54 -2.26 -2.18 -2.34 0.92", "Zn 28 (4 O) 2.64 16.4 16.9 17.3 17.3 0.66", "O 73 (Zn4) 2.84 -3.16 -3.12 -2.97 -3.24 0.16", "O 100 (InZn3, was In2Zn3) 2.86 -0.98 -2.08 -1.84 -2.12 0.89", "O 83 (Zn4) 2.92 1.11 -1.40 -1.35 -1.40 0.79", "O 135 (InZn3) 3.07 -1.69 -1.42 -1.40 1.43 0.93", "O 89 (Zn4) 3.17 2.14 -1.50 -1.44 -1.53 0.93", "Zn 71 (4 O) 3.21 28.6 30.0 30.5 30.4 0.55", "O 79 (In2Zn2) 3.27 -2.67 2.44 2.44 2.80 1.00", "Zn 31 (4 O) 3.36 25.7 26.7 27.3 27.4 0.44", "Zn 59 (4 O) 3.50 -11.7 12.6 12.9 12.9 0.94", "In 4 (6 O) 3.55 192 206 205 215 0.77", "O 113 (Zn4) 3.57 -1.57 -1.61 -1.54 -1.68 0.74", "O 124 (Zn4) 3.58 -2.35 -1.83 -1.70 -1.77 0.42", "O 143 (Zn4) 3.61 0.93 1.28 1.23 1.34 0.64", "O 130 (InZn2) 3.62 -3.81 -4.01 -3.71 -4.30 0.75", "Zn 67 (4 O) 3.79 -25.8 -23.1 -23.5 -24.1 0.52", "Zn 56 (5 O) 3.80 -18.1 20.4 20.7 20.5 0.64", "O 91 (In2Zn2) 3.83 2.24 2.60 2.42 2.74 0.52", "Zn 20 (4 O) 3.93 10.5 12.5 12.8 12.9 0.44", "Zn 49 (4 O) 3.97 17.8 21.0 21.4 21.3 0.16"]}, "run_times": ["r²SCAN ground state, with core levels and field gradients, in VASP, 2 runs (150 atoms): 318 to 380 s each on 16 vCPUs (AMD EPYC, Intel Xeon).", "LAK ground state, with core levels and field gradients, in VASP (150 atoms): 600 s on 16 vCPUs (AMD EPYC).", "HSE06 ground state, with core levels and field gradients, in VASP (150 atoms): 2,761 s on 16 vCPUs (AMD EPYC)."]}